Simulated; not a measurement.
{"formula": "TlV(SO4)2", "space_group": "R-3", "property": "refractive index and optical absorption", "method": {"name": "r²SCAN+U by independent particles, moved to HSE06's gap, without excitons, local fields, phonons or spin–orbit coupling", "program": "dft", "known_error": "We have no test on magnets, and in our tests on 54 other crystals with direct gaps over 1.2 eV, it missed the refractive index measured below the gap by 3% on average."}, "notes": ["In a magnet one shift for all transitions is crude, and those within an ion's own shell, which colour many such crystals, are missing. If p, d or f levels of Tl form a band edge, spin–orbit coupling mixes them, which can brighten a weak or forbidden transition, though not one that parity forbids, and can shrink the spread between polarisations.", "The onsets share the error of HSE06's gap. In our tests on seven magnetic oxides of Ti or V, HSE06's gap was 0.9 to 2.2 eV wider than the measured one.", "Coordinates of k are in the reciprocal axes of the conventional cell.", "The remaining notes are on the crystal's structure and ground state.", "In our tests on oxides, the gap in r²SCAN with a U missed measured ones by 0.5 eV on average, and was about as often too wide as too narrow.", "r²SCAN+U can choose the wrong magnetic order, or give one to a crystal that really has none."], "caution": "Some of these results are doubtful; see the notes after them.", "structure": {"cell": {"a": 4.839, "c": 24.773}, "sites": [["Tl", "3a", 0, 0, 0], ["V", "3b", 0, 0, 0.5], ["S", "6c", 0, 0, 0.2345], ["O", "6c", 0, 0, 0.2933], ["O", "18f", 0.0289, 0.3949, 0.881]], "relaxed_in": "r²SCAN+U (U = 1 eV on V)", "starting_structure": "a calculated one from the Alexandria database"}, "values": {"refractive_index_at_long_wavelengths": 1.75, "electronic_permittivity": 3.07, "refractive_index_at_589_nm": 1.78, "refractive_index_at_589_nm_by_polarisation": {"across c": 1.78, "along c": 1.77}, "birefringence_at_long_wavelengths": 0.008, "birefringence_at_589_nm": 0.01, "abbe_number": 38, "onset_of_direct_absorption_at_1_per_μm_eV": 3.51, "onset_above_band_gap_eV": 0.18, "onset_of_direct_absorption_at_10_per_μm_eV": 5.08, "direct_absorption_at_589_nm_per_μm": 0, "efficiency_of_an_ideal_solar_cell_0.5_μm_thick_by_direct_absorption_percent": 0.8}, "ground_state": {"method": "r²SCAN+U", "program": "dft", "energy_above_hull_meV_per_atom": 0, "magnetic_order": "ferromagnetic", "kind_of_order_is_decided_in_this_method": false}, "notes_on_the_results": {"notes": ["Every transition is moved up by 1.67 eV, which makes the least direct gap 3.48 eV, as in HSE06. The band gap in HSE06 is 3.32 eV, and without phonons nothing is absorbed between the two.", "The transition across r²SCAN+U's least direct gap, at the zone-boundary point k = (0, 0.5, 1), is forbidden or nearly so: its Kane energy 2|p|²/m is under 0.01 eV. No transition at that point up to 3.0 eV higher has a mean Kane energy of 1 eV.", "Some polarisation reaches 1 per μm at 3.49 eV, but from 3.83 to 4.57 eV none does, and only at 4.65 eV do they all. By axis, it is first reached at 3.49 eV across c and 4.58 eV along c. In between, the strongest absorption falls back to 0.00 per μm, at 4.04 eV.", "Up to 10 eV, the mean ε₂, smoothed by 0.1 eV, has 5 peaks, of which the lowest in energy and the most prominent are 1.3 at 5.2 eV, 2.1 at 7.5 eV, 4.0 at 8.4 eV and 4.0 at 9.8 eV.", "A weaker band lies below the main absorption, and the onset at 1 per μm may be either's.", "The remaining notes are on the crystal's structure and ground state.", "The magnetic order is undecided, since the lowest states are too close to rank with confidence."]}, "run_times": {"this_property": ["HSE06 single point with band energies (12 atoms, 49 k-points, bands at 3 k-points, spin-polarised): 20 s on 16 vCPUs (AMD EPYC).", "r²SCAN+U single point with independent-particle optics (12 atoms, 256 k-points, 86 bands, k·p interpolation between the k-points, spin-polarised): 21 s on 16 vCPUs (AMD EPYC).", "r²SCAN+U single point with independent-particle optics (12 atoms, 256 k-points, 1 k-point for the optics, 23 empty bands, spin-polarised): 15 s on 16 vCPUs (AMD EPYC).", "Together these used 15 vCPU-minutes."]}}